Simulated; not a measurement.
{"formula": "MgHgZn2S4", "space_group": "I-42m", "property": "self-trapping of a carrier as a small polaron", "of": {"carrier": "hole"}, "method": {"name": "r²SCAN supercell at one k-point, searched from several distortions in PBEsol, with the carrier's self-interaction avoided by taking its energy from an orbital of the distorted, neutral cell and its forces from a run with a twentieth of it, and corrected for the cell's size", "program": "VASP 6.6.1, with our DFT code for the permittivities, and pydefect 0.10.1 for the correction", "known_error": "In 34 cases in oxides and halides, of which only three were free holes, it agreed with measurement on whether a carrier traps itself."}, "notes": ["A starting distortion around a single atom was calculated for S, and for no other element.", "The values leave out spin–orbit coupling.", "The remaining notes are on the crystal's structure and ground state.", "The gap in r²SCAN is typically 20 to 30% too narrow, by our tests."], "structure": {"cell": {"a": 5.544, "c": 11.337}, "sites": [["Mg", "2a", 0, 0, 0], ["Hg", "2b", 0, 0, 0.5], ["Zn", "4d", 0, 0.5, 0.25], ["S", "8i", 0.2406, 0.2406, 0.1358]], "relaxed_in": "r²SCAN", "starting_structure": "a calculated one from the Alexandria database"}, "values": {"trapping_energy_eV": 0.0}, "ground_state": {"method": "r²SCAN", "program": "our DFT code", "energy_above_hull_meV_per_atom": 31, "magnetic_order": "none"}, "notes_on_the_results": {"notes": ["The supercell has 48 atoms, and its images lie 10.4 Å apart. In that cell, at one mean-value k-point, away from Γ, VASP relaxed three starting distortions with PBEsol, and then with r²SCAN the two lowest that stayed localised. In r²SCAN, at that k-point, the undistorted cell's highest filled orbital is 75% on S, 14% on Hg and 10% on Zn, counting only what lies within spheres about the atoms.", "No self-trapped hole was found. Held on a single S (one with 1 Hg, 1 Mg and 2 Zn neighbours), it costs 0.14 eV more than a free hole at the valence-band top, and is on the verge of spreading out. So the trapping energy is given as 0. A large polaron, wider than the cell, isn't ruled out."]}, "run_times": {"this_property": ["Our DFT code, r²SCAN single point (8 atoms, 75 k-points): 6 s on 4 vCPUs (AMD EPYC).", "Our DFT code, r²SCAN DFPT Γ-point phonons, permittivity and Born charges with their ground state (8 atoms, 5×5×5 k-mesh, further k-points of its own for the field's response): 35 s on 16 vCPUs (AMD EPYC).", "pydefect, finite-size charge corrections, 5 runs: 3 to 4 s each on 4 vCPUs (AMD EPYC), summing to 17 s."]}}